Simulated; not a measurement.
{"formula": "La2CuZnSi2", "space_group": "P-6m2", "property": "optical response and colour of a metal", "method": {"name": "r²SCAN", "program": "dft", "known_error": "In our tests on 21 metals, its reflectance near 633 nm missed the measured one by 4 percentage points in the median, but by 19 to 28 in copper, TiN and AuAl₂, and in an earlier test by 38 in VN."}, "notes": ["The spectrum is that of independent particles, without local fields or spin–orbit coupling. The free electrons' damping isn't calculated, but taken as 0.1 eV. The transitions between bands are smeared by 0.1 eV, and their lifetimes, which would smooth peaks and dips, are left out.", "A reflectance is a flat surface's at normal incidence, and the colour is that of its mirror reflection in daylight. They and ε are means over polarisations. The film is free-standing and has that mean ε, and the sunlight is AM1.5G. The sphere is far smaller than the wavelength, and a value for a range is a mean over photon energy.", "These are the figures of the magnetic order that is given, and can change much with that order. The plasma energy and colour can be far off if the moments are false. r²SCAN misplaces the f levels of La, so the transitions from or to them are unreliable.", "The lowest plasmon is taken as the first energy at which ε₁ rises through zero with an ε₂ under 2, or under 5 if that zero is sharp. The strongest peak of energy loss can lie far higher. Over 8 eV ε₁ often grazes zero, so the plasmon can be many eV wide, and another zero could have counted. Its energy hasn't been tested against measurement."], "caution": "The crystal's structure or ground state is in some doubt; see the notes after the results.", "structure": {"cell": {"a": 4.198, "c": 8.681}, "sites": [["La", "2g", 0, 0, 0.2401], ["Cu", "1c", "1/3", "2/3", 0], ["Zn", "1f", "2/3", "1/3", 0.5], ["Si", "1d", "1/3", "2/3", 0.5], ["Si", "1e", "2/3", "1/3", 0]], "relaxed_in": "r²SCAN", "starting_structure": "a calculated one from the Open Quantum Materials Database"}, "values": {"unscreened_plasma_energy_of_free_electrons_eV": 2.74, "least_unscreened_plasma_energy_over_polarisations_eV": 1.09, "polarisation_of_plasmon_and_onset": "across c", "lowest_plasmon_eV": 13.36, "interband_onset_eV": null, "reflectance_percent": {"450 nm": 41, "550 nm": 44, "633 nm": 49, "650 nm": 49}, "permittivity_at_633_nm": {"ε1": 3.6, "ε2": 18}, "interband_ε2": {"0.5 eV": 20, "0.75 eV": 19, "1 eV": 18, "1.25 eV": 18, "1.5 eV": 16, "2 eV": 18, "3 eV": 11, "5 eV": 9.4}, "colour_CIELAB": {"L*": 73, "a*": 4, "b*": 5, "C*": 6}, "sunlight_absorbed_by_an_opaque_piece_percent": 53, "daylight_through_a_10_nm_film_percent": 32, "width_of_hyperbolic_range_eV": 0.0, "absorption_of_a_small_sphere_in_water_um2_per_um3": {"400 to 700 nm": 16, "700 to 1350 nm": 5.6}, "mean_interband_ε2_from_800_to_2500_nm": 18}, "ground_state": {"method": "r²SCAN", "program": "dft", "energy_above_hull_meV_per_atom": 6, "magnetic_order": "ferromagnetic", "kind_of_order_is_decided_in_this_method": false}, "notes_on_the_results": {"notes": ["The free electrons' plasma energy is 2.74 eV (3.3 across c and 1.1 along c). The plasmon is given for light polarised across c, where the crystal conducts best. That polarisation's ε₁ first rises through zero at 0.74 eV, but with an ε₂ of 22 that is too damped to count as a plasmon. The lowest zero that is sharp, or has little loss, is the plasmon at 13.36 eV.", "For light polarised across c, the ε₂ of the transitions between bands is already over 1 at 0.3 eV, the lowest energy that is looked at, so no onset is given. A clear window, in which it stays under 1 just above the plasmon, is looked for only where the plasmon lies under 5 eV.", "The absorption of a small sphere of it in water has no strong, clear peak between 0.5 and 5 eV, but rises to 52 μm² per μm³ by 5 eV. The sphere's plasmon needs ε₁ near −3.5 and a small ε₂.", "From 0.3 eV, the lowest energy that is looked at, to 0.73 eV, ε₁ is negative for one polarisation and positive for another. But to count as hyperbolic it has to be larger in size than ε₂ in both, and no such range is 0.05 eV wide. Within that stretch it comes nearest at 0.30 eV, where ε is −99 + 76i across c and 26 + 37i along c.", "The remaining notes are on the crystal's structure and ground state.", "The magnetic order is undecided, since the lowest states are too close to rank with confidence. DFT often gives a metal weak moments that the real one lacks, so this one's may not be real."]}, "run_times": {"this_property": ["r²SCAN single point with independent-particle optics (6 atoms, 864 k-points, 94 bands, k·p interpolation between the k-points, spin-polarised): 2.7 min on 4 vCPUs (AMD EPYC)."]}}